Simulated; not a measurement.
{"formula": "LiNbO3", "space_group": "R3c", "property": "a dopant's or impurity's charge states, levels and formation energy", "of": {"defect": "As on Li's site"}, "series": ["Guests on Li's site in LiNbO3 (R3c)", "As on Li's site in different crystals"], "results": {"r²SCAN": {"method": {"name": "r²SCAN supercell at one k-point, searched from several starting structures in PBEsol, corrected for its size, and set against HSE06's band edges, with the energies of the states that are stable or nearly so from a larger supercell of 190 atoms", "program": "VASP 6.6.1 for the supercells and the alignment of the band edges, and our DFT code for the host's permittivities, gap in HSE06 and competing phases, with our own scripts for the search, the relaxations and the size correction", "known_error": "As it's run here, against 16 measured levels of s and p elements on a site (12 in Si or Ge), this method was 0.09 eV off on average, or 7% of the gap (34% at worst), where guessing mid-gap is 31% off. That passed our mark. It gave no value for 2 more. The tests of the method as it's run here weren't blind: the calculation, and our rules for which values count, were refined after results on those cases had been seen, though nothing was fitted to them. Formation energies were checked only for 8 interstitial 3d metals in Si, and were 0.43 eV (16%) from measured ones on average, and mostly too low.", "formation_energies": "They are VASP's, all raised by 0.03 eV, which is our DFT code's difference from it on single points at a charge of +4, each with its own elements. That is because VASP's PAW files here are lighter. At a charge of +2 the shifted energy still lies about 0.13 eV above our DFT code's."}, "values": {"host_band_gap_in_HSE06_eV": 5.03, "stable_charges": [4, 2], "further_charges_may_be_stable": true, "transition_levels": [{"charges": "+4/+2", "above_valence_band_eV": 3.15, "below_conduction_band_eV": 1.88}], "formation_energy_with_fermi_level_at_valence_band_top_eV": {"+4": -11.2, "+3": -7.47, "+2": -4.9}, "formation_energy_with_fermi_level_in_mid_gap_eV": -1.14, "growth_for_these_energies": {"favours_the_defect": "most", "chemical_potentials_from_elements_at_0_K_eV": {"As": 0.0, "Li": -2.73}, "in_equilibrium_with": ["elemental As", "solid Li₃AsO₄ from the Materials Project", "solid LiNb₃O₈ from the Materials Project"]}}, "bader_charges": {"method": "Bader's partition of r²SCAN's density in our DFT code, on VASP's structures and spins, in units of e. They are usually much smaller than formal charges.", "by_the_cell's_charge": {"+4": {"guest": 2.88, "atom_that_it_replaces": 0.91, "nearest_neighbours": [{"element": "O", "count": 6, "mean_charge": -1.26, "in_the_perfect_crystal": -1.26}]}, "+2": {"guest": 1.84, "atom_that_it_replaces": 0.91, "nearest_neighbours": [{"element": "O", "count": 6, "mean_charge": -1.24, "in_the_perfect_crystal": -1.26}]}}}, "second_code": {"method": "Our DFT code repeated the stable states in r²SCAN as single points on VASP's structures and spins, with its own PAW files and its own energies of the elements. It then searched each for a lower electronic state, with the spin free and the atoms held. The structures, the band edges, any change in a larger supercell and any hydrogen-like estimate are taken from the first calculation, so those aren't checked.", "levels_above_valence_band": {"(+4/+2)": {"VASP_eV": 3.15, "dft_eV": 3.08, "difference_as_percent_of_the_gap": -1.3}}, "formation_energy_from_the_elements_in_mid_gap": {"VASP_eV": 1.57, "dft_eV": 1.59, "difference_as_percent": 1.8}, "search_by_charge": {"+4": "It found no state more than 0.05 eV lower.", "+2": "It found no state more than 0.05 eV lower."}}}, "HSE06": {"method": {"name": "HSE06 supercell at one k-point, with the atoms relaxed from where r²SCAN left them after a search in PBEsol, and corrected for its size, with r²SCAN's changes of energy in a larger supercell of 190 atoms", "program": "Our DFT code, after the semilocal runs in VASP 6.6.1, with our own scripts for the search, the relaxations and the size correction", "known_error": "As it's run here, against 18 measured levels of s and p elements on a site (13 in Si or Ge), this method was 0.08 eV off on average, or 9% of the gap (36% at worst), and mostly too high, where guessing mid-gap is 32% off. That passed our mark. The tests of the method as it's run here weren't blind: the calculation, and our rules for which values count, were refined after results on those cases had been seen, though nothing was fitted to them."}, "values": {"host_band_gap_eV": 5.13, "stable_charges": null, "transition_levels": [{"charges": "+4/+2", "above_valence_band_eV": 3.09, "below_conduction_band_eV": 2.04}, {"charges": "+2/+1", "above_valence_band_eV": null, "below_conduction_band_eV": null}, {"charges": "+1/0", "above_valence_band_eV": null, "below_conduction_band_eV": null}]}}, "DD-RSH-CAM": {"method": {"name": "DD-RSH-CAM supercell at one k-point, with the atoms relaxed from where r²SCAN left them after a search in PBEsol, and corrected for its size, with r²SCAN's changes of energy in a larger supercell of 190 atoms", "program": "Our DFT code, after the semilocal runs in VASP 6.6.1, with our own scripts for the search, the relaxations and the size correction", "known_error": "As it's run here, against 16 measured levels of s and p elements on a site (13 in Si or Ge), this method was 0.10 eV off on average, or 10% of the gap (42% at worst), and mostly too high, where guessing mid-gap is 31% off. That passed our mark. It gave no value for 2 more. The tests of the method as it's run here weren't blind: the calculation, and our rules for which values count, were refined after results on those cases had been seen, though nothing was fitted to them."}, "values": {"host_band_gap_eV": 6.19, "stable_charges": null, "transition_levels": [{"charges": "+4/+2", "above_valence_band_eV": 3.92, "below_conduction_band_eV": 2.27}, {"charges": "+2/+1", "above_valence_band_eV": null, "below_conduction_band_eV": null}, {"charges": "+1/0", "above_valence_band_eV": null, "below_conduction_band_eV": null}]}}}, "agreement": "This defect has no settled list of stable charges in HSE06 or DD-RSH-CAM, so the functionals aren't compared on those, or on whether it has donor or acceptor levels. The one level that can be compared is (+4/+2): r²SCAN, HSE06 and DD-RSH-CAM put it 63%, 60% and 63% of the way up their gaps, and differ by 3% of the gap. Levels that aren't settled in HSE06 and DD-RSH-CAM are left out of this comparison, and may differ more. These results aren't independent: the hybrids start from r²SCAN's structures and spins, or from each other's, and try no other charge, and r²SCAN takes HSE06's band edges.", "formation_energy_from_the_elements_in_mid_gap": {"about": "The guest comes from its element at 0 K, and any atom that it replaces returns to its own, so no compound limits their chemical potentials. The Fermi level is in the middle of HSE06's gap, and each method has its own lowest charge there. The elements have r²SCAN's structures and magnetic orders in each method, but for weak moments and moves worth under 0.05 eV, and any change that r²SCAN found in a larger supercell is added in each. Unless it's noted otherwise, the r²SCAN and rev-vdW-DF2 values are VASP's, shifted by our DFT code's difference from it on single points in r²SCAN. The HSE06 value comes from the same code and supercells as its levels, with no dispersion forces. The rev-vdW-DF2 value comes from single points in VASP on r²SCAN's structures and spins, at each charge within 0.5 eV of the lowest in r²SCAN. HSE06's and rev-vdW-DF2's formation energies haven't been checked against measurements.", "r²SCAN": {"program": "VASP, shifted towards our DFT code", "charge": 4, "energy_eV": 1.59}, "HSE06": {"program": "our DFT code", "charge": 4, "energy_eV": 1.47, "by_charge_with_fermi_level_at_valence_band_top_eV": {"+4": -8.79, "+2": -2.61}}, "rev-vdW-DF2": {"program": "VASP, shifted towards our DFT code", "charge": 4, "energy_eV": 1.89}, "agreement": {"on_the_sign": "they agree", "spread_eV": 0.42, "spread_as_percent_of_the_mean_size": 25}}, "explaining_quantities": {"about": "These are for the first supercell, and the charges that came out stable, except those whose energy is only an estimate. Each functional relaxes from the last one's structure, and stops once it's predicted to gain under 8 meV more (16 in r²SCAN, after its first step), so distances may be a few hundredths of an Å off its own minimum, or still the last one's. One k-point can split bonds that should be equal, by as much as 6% for a soft centre in a narrow gap, and so a splitting of that size doesn't show a real distortion. A guest's move off its site may be false too. Orbitals are Kohn–Sham ones at the supercell's one k-point, which misses the band edges, and count from that functional's own valence-band top with no correction for the cell's charge, so they aren't transition levels. The nearest atoms needn't all be bonded.", "host_band_edges_on_r²SCAN's_structure_with_the_mean_potentials_aligned": {"r²SCAN": {"valence_band_top_eV": 0.0, "conduction_band_bottom_eV": 3.94}, "HSE06": {"valence_band_top_eV": -0.71, "conduction_band_bottom_eV": 4.32}}, "host_static_permittivity_in_r²SCAN_principal_values": [24.3, 39.6, 39.6], "r²SCAN": {"moments_and_shares": "within VASP's atomic spheres", "nearest_atoms_of_the_replaced_atom_Å": {"O": [2.03, 2.03, 2.03, 2.23, 2.23, 2.23]}, "by_charge": {"+4": {"nearest_atoms_Å": {"O": [1.82, 1.82, 1.82, 1.89, 1.89, 1.89]}, "guest_off_its_site_Å": 0.18, "largest_move_of_a_host_atom_Å": 0.29, "the_cell's_moment_μB": 0, "highest_filled_orbital": {"eV": -0.06, "percent_on_the_guest": 0}, "lowest_empty_orbital": {"eV": 3.52, "percent_on_the_guest": 2}}, "+2": {"nearest_atoms_Å": {"O": [1.95, 1.99, 2.08, 2.1, 2.22, 2.27]}, "guest_off_its_site_Å": 0.11, "largest_move_of_a_host_atom_Å": 0.2, "the_cell's_moment_μB": 0, "highest_filled_orbital": {"eV": 1.39, "percent_on_the_guest": 23}, "lowest_empty_orbital": {"eV": 3.71, "percent_on_the_guest": 0}}}}, "HSE06": {"moments_and_shares": "Hirshfeld's and Voronoi's, in our DFT code", "nearest_atoms_of_the_replaced_atom_Å": {"O": [2.06, 2.06, 2.06, 2.24, 2.25, 2.25]}, "by_charge": {"+4": {"is_settled": false, "nearest_atoms_Å": {"O": [1.82, 1.82, 1.83, 1.89, 1.89, 1.89]}, "guest_off_its_site_Å": 0.21, "largest_move_of_a_host_atom_Å": 0.34, "the_cell's_moment_μB": 0, "highest_filled_orbital": {"eV": -0.06, "percent_on_the_guest": 0}, "lowest_empty_orbital": {"eV": 4.79, "percent_on_the_guest": 2}}, "+2": {"is_settled": false, "nearest_atoms_Å": {"O": [1.88, 1.9, 2.04, 2.15, 2.36, 2.39]}, "guest_off_its_site_Å": 0.22, "largest_move_of_a_host_atom_Å": 0.22, "the_cell's_moment_μB": 0, "highest_filled_orbital": {"eV": 1.43, "percent_on_the_guest": 25}, "lowest_empty_orbital": {"eV": 4.96, "percent_on_the_guest": 0}}}}, "DD-RSH-CAM": {"moments_and_shares": "Hirshfeld's and Voronoi's, in our DFT code", "nearest_atoms_of_the_replaced_atom_Å": {"O": [2.08, 2.08, 2.08, 2.25, 2.26, 2.26]}, "by_charge": {"+4": {"is_settled": false, "nearest_atoms_Å": {"O": [1.81, 1.81, 1.81, 1.87, 1.87, 1.87]}, "guest_off_its_site_Å": 0.23, "largest_move_of_a_host_atom_Å": 0.37, "the_cell's_moment_μB": 0, "highest_filled_orbital": {"eV": -0.04, "percent_on_the_guest": 0}, "lowest_empty_orbital": {"eV": 5.88, "percent_on_the_guest": 1}}, "+2": {"is_settled": false, "nearest_atoms_Å": {"O": [1.84, 1.85, 1.96, 2.21, 2.42, 2.43]}, "guest_off_its_site_Å": 0.27, "largest_move_of_a_host_atom_Å": 0.23, "the_cell's_moment_μB": 0, "highest_filled_orbital": {"eV": 1.67, "percent_on_the_guest": 30}, "lowest_empty_orbital": {"eV": 5.98, "percent_on_the_guest": 0}}}}}, "structure": {"host": {"relaxed_in": "r²SCAN", "relaxed_by": "our DFT code", "cell": {"a": 5.138, "c": 13.884}, "sites": [["Li", "6a", 0, 0, 0], ["Nb", "6a", 0, 0, 0.2181], ["O", "18b", 0.0448, 0.3435, 0.2812]], "starting_structure": "a measured one from the Crystallography Open Database"}, "defect_in_r²SCAN": {"supercell_vectors_Å": [[-5.138, -8.899, 0.0], [-10.275, 0.0, 0.0], [-5.138, -2.966, -9.256]], "the_16_nearest_atoms_from_the_guest_by_charge_Å": {"+4": [["O", 1.6, 0.0, -0.87], ["O", -0.8, 1.39, -0.86], ["O", -0.81, -1.39, -0.86], ["O", 0.83, 1.18, 1.22], ["O", 0.61, -1.3, 1.22], ["O", -1.44, 0.12, 1.23], ["Nb", 0.0, 0.0, 2.95], ["Nb", -0.06, -3.12, 0.48], ["Nb", 2.72, 1.52, 0.47], ["Nb", -2.67, 1.61, 0.47], ["O", 1.53, -2.85, -0.93], ["O", 1.69, 2.76, -0.92], ["O", -3.24, 0.1, -0.93], ["Nb", 2.57, -1.59, -1.87], ["Nb", -2.66, -1.43, -1.86], ["Nb", 0.09, 3.03, -1.87]], "+2": [["O", -1.44, 0.1, 1.31], ["O", 0.91, 1.17, 1.32], ["O", 0.66, -1.42, 1.37], ["O", -0.99, 1.65, -0.83], ["O", -0.95, -1.83, -0.84], ["O", 2.1, 0.04, -0.87], ["Nb", 0.05, -0.05, 2.99], ["Nb", -2.64, 1.58, 0.55], ["Nb", 2.77, 1.46, 0.55], ["Nb", -0.01, -3.13, 0.57], ["O", -3.2, 0.02, -0.83], ["O", 1.71, 2.74, -0.83], ["O", 1.6, -2.86, -0.82], ["Nb", 0.09, 3.01, -1.76], ["Nb", -2.63, -1.54, -1.75], ["O", 0.71, 1.49, -3.12]]}}}, "notes": {"on all the methods": ["Charges from +4 to +2 were calculated, in a supercell of 80 atoms whose images lie 10.3 Å apart. There, at one mean-value k-point, away from Γ, VASP relaxed 23 defect structures with PBEsol, and then, with r²SCAN, the best at each charge that the defect held. A relaxation stops, often at its first step in the second functional, once it is predicted to gain under 4 meV more in the first or 8 meV in the second (16 after its first step), and that gain is counted. One that runs out of steps may have up to 50 meV left. The size correction (after Kumagai and Oba) uses a static permittivity of 24 to 40 by axis. Of the structures in PBEsol, 8 began from random distortions, at charges of +4 and +2. Where PBEsol left other forms near the best there, the lowest few were relaxed in r²SCAN too. Last, two in PBEsol began from the best structure of a nearby charge. That stage found no clearly lower state that is counted.", "Only the nearest neighbours are listed, so longer bonds may be left out.", "Every value leaves out spin–orbit coupling, which in r²SCAN narrows the host's gap by 0.04 eV (1%).", "The host was relaxed with its symmetry kept. On a coarser k-mesh that both codes took, VASP's gap with the supercell's PAW files differs from our DFT code's in HSE06 by −0.108 eV (−2.2%), and in DD-RSH-CAM by −0.125 eV (−2.1%). The conduction-band bottom is set by our DFT code's gap, so depths below it from VASP's cells would change by as much against VASP's own.", "DD-RSH-CAM's share of exact exchange comes from the electronic permittivity in r²SCAN, and wasn't made self-consistent. Fitted to the screening in the random-phase approximation on r²SCAN's bands, its inverse range is 1.40 Å⁻¹.", "The search can still miss a lower structure. In 91 settled defects of a random sample, twelve further random starting structures at each charge that they held lowered the least energy at some Fermi level by over 0.1 eV in 11, in r²SCAN's first supercell. The median of those falls was 0.4 eV (17% of the gap), and the largest 1.9 eV. Counting unstable charges too, 27 of 424 states fell by over 0.1 eV. This record's values include no such further random structures.", "To scale any error here, 0.1 eV is 2% of this crystal's gap in HSE06. The tests and other runs of ours that the methods' notes cite mostly used earlier builds of the programs."], "on r²SCAN": ["Aligned by the mean electrostatic potential, HSE06's valence-band top lies 0.71 eV below r²SCAN's, and its conduction-band bottom 0.38 eV above r²SCAN's, whose gap is 3.94 eV with the supercell's settings. Unless it is said below, a deep level stays put while those edges move, so its depth changes by that edge's shift.", "With r²SCAN, VASP also relaxed the states that are stable or nearly so in a larger supercell, of 190 atoms whose images lie 13.7 Å apart, and corrected them likewise. That changed their energies by −0.09 eV at +4, −0.04 eV at +3 and −0.01 eV at +2. The results include those changes, while the structures are the first cell's. Any other charge takes the change of the nearest one that was repeated. Counting from the valence-band top, the first cell alone gave (+4/+2) at 3.11 eV; (+2/+1) not settled; (+1/0) not settled.", "The level (+4/+2) takes more than one electron at once (negative U), and there the charge +3 lies 0.58 eV higher. It isn't known whether the defect can turn negative.", "At a charge of +4, it has 6 O at 1.82 to 1.89 Å, where Li had 6 O at 2.05 to 2.24 Å. At a charge of +2, it has 6 O at 1.95 to 2.27 Å, where Li had 6 O at 2.05 to 2.24 Å.", "These further numbers aren't settled. With a calculated band mass of 1.1 free-electron masses, a hydrogen-like model would bind the electron at a charge of +1 by roughly 0.053 eV.", "Whether a charge more negative than +2 is stable isn't known, since that turns on an energy that this method can't give.", "These numbers aren't settled, and are only for information. With the Fermi level at the valence-band top, the formation energy came out at 0.07 eV or less at a charge of +1 and 5.09 eV or less at 0. A bound isn't a run's energy, but that of the next charge with a weakly bound carrier added.", "O₂ is taken as no richer than at 1000 K and 1 bar, and all else is at 0 K. With the Fermi level less than 2.80 eV above the valence-band top its energy is below zero, so it would form until it had pushed the Fermi level back.", "In such a compound of Nb, HSE06's gap may be too wide as well as too narrow, and the levels' depths err with it. The edges' error also passes into the formation energies of charged states, and of those with a shallow or localised carrier.", "The chemical potentials rest on energies at 0 K in r²SCAN, by our DFT code, of the elements, the host and any competing phases, each relaxed within its symmetry and searched for lower magnetic states in small cells. Those phases were picked from lists of known and predicted crystals by earlier calculations and learned potentials' estimates, so one may have been missed. Unmeasured cells that seem to be only the host with a little of the guest weren't counted."], "on HSE06": ["Our DFT code then relaxed the perfect cell and three of the defect's structures in HSE06, on the same lattice. The perfect cell's atoms moved by up to 0.06 Å, which gained 0.96 eV, and the defect's structures were given the same moves beforehand. The valence-band top and the gap of 5.13 eV are HSE06's by our DFT code for the crystal's own cell, whose atoms were relaxed likewise, but on a k-mesh and with its symmetry kept. That widened the gap by 0.10 eV.", "The study in r²SCAN has these doubts. Whether a charge more negative than +2 is stable isn't known, since that turns on an energy that this method can't give. The hybrid started only from its structures, so a level beside a charge of +1 and 0 isn't settled here either.", "At each structure's end our DFT code searched for a lower electronic state, with the net spin free. The atoms were held in that search, so it can miss a state that is lower only once they have moved. For the states that count it found none more than 0.03 eV lower.", "With r²SCAN, VASP also relaxed the states that are stable or nearly so in a larger supercell, of 190 atoms whose images lie 13.7 Å apart, and corrected them likewise. That changed their energies by −0.09 eV at +4, −0.04 eV at +3 and −0.01 eV at +2. HSE06 wasn't run in that cell, and its energies at those charges are given the same changes. Any other charge takes the change of the nearest one that was repeated.", "As the Fermi level rises through the gap, the defect's charge seems to go from +4 to +2, then +1, then 0. (+4/+2) lies 3.09 eV above the valence-band top and 2.04 eV below the conduction-band bottom. It takes more than one electron at once (negative U), and there the charge +3 lies 0.74 eV higher. (+2/+1) isn't settled: at a charge of +1, its electron might trap itself in so polar a crystal, and no distortion that would trap it was calculated. (+1/0) isn't settled: at a charge of +1, its electron might trap itself in so polar a crystal, and no distortion that would trap it was calculated. It isn't known whether the defect can turn negative.", "Counting from the valence-band top, the study from r²SCAN's energies, in HSE06's gap of 5.03 eV on r²SCAN's structure, has (+4/+2) at 3.15 eV; (+2/+1) not settled; (+1/0) not settled. Not all of that study's levels are settled.", "At a charge of +4, it has 6 O at 1.82 to 1.89 Å, where Li had 6 O at 2.09 to 2.26 Å. At a charge of +2, it has 4 O at 1.88 to 2.15 Å, where Li had 6 O at 2.09 to 2.26 Å (of which 2 O are now 2.36 to 2.39 Å away).", "The defect's own relaxation in HSE06 gained 0.11 eV at +4, 0.08 eV at +3 and 0.13 eV at +2.", "In such a compound of Nb, HSE06's gap may be too wide as well as too narrow, and the levels' depths err with it."], "on DD-RSH-CAM": ["Our DFT code then relaxed the perfect cell and three of the defect's structures in DD-RSH-CAM, on the same lattice. The perfect cell's atoms moved by up to 0.08 Å, which gained 1.75 eV, and the defect's structures were given the same moves beforehand. The valence-band top and the gap of 6.19 eV are DD-RSH-CAM's by our DFT code for the crystal's own cell, whose atoms were relaxed likewise, but on a k-mesh and with its symmetry kept. That widened the gap by 0.16 eV. DD-RSH-CAM's share of exact exchange falls from 100% at short range to 20% at long range, which is the inverse of the crystal's electronic permittivity, and is half way between at 0.3 Å. Where a band edge is made of d levels whose shell isn't full, DD-RSH-CAM's gap can be far too wide: by 1 to 3 eV in the monoxides from MnO to NiO (Liu et al., 2020, J. Phys.: Condens. Matter 32, 015502). In our tests it is 0.7 eV too wide in TiO₂, whose shell is empty, and in LiCoO₂, whose cobalt has no moment, it is 6.5 eV where HSE06 gives 4.2.", "The study in r²SCAN has these doubts. Whether a charge more negative than +2 is stable isn't known, since that turns on an energy that this method can't give. The hybrid started only from its structures, so a level beside a charge of +1 and 0 isn't settled here either.", "At each structure's end our DFT code searched for a lower electronic state, with the net spin free. The atoms were held in that search, so it can miss a state that is lower only once they have moved. For the states that count it found none more than 0.03 eV lower.", "With r²SCAN, VASP also relaxed the states that are stable or nearly so in a larger supercell, of 190 atoms whose images lie 13.7 Å apart, and corrected them likewise. That changed their energies by −0.09 eV at +4, −0.04 eV at +3 and −0.01 eV at +2. DD-RSH-CAM wasn't run in that cell, and its energies at those charges are given the same changes. Any other charge takes the change of the nearest one that was repeated.", "As the Fermi level rises through the gap, the defect's charge seems to go from +4 to +2, then +1, then 0. (+4/+2) lies 3.92 eV above the valence-band top and 2.27 eV below the conduction-band bottom. It takes more than one electron at once (negative U), and there the charge +3 lies 0.94 eV higher. (+2/+1) isn't settled: at a charge of +1, its electron might trap itself in so polar a crystal, and no distortion that would trap it was calculated. (+1/0) isn't settled: at a charge of +1, its electron might trap itself in so polar a crystal, and no distortion that would trap it was calculated. It isn't known whether the defect can turn negative.", "Counting from the valence-band top, the study from r²SCAN's energies, in HSE06's gap of 5.0 eV, has (+4/+2) at 3.15 eV; (+2/+1) not settled; (+1/0) not settled. That puts (+4/+2) 1.88 eV below HSE06's conduction-band bottom. Not all of that study's levels are settled.", "At a charge of +4, it has 6 O at 1.81 to 1.87 Å, where Li had 6 O at 2.10 to 2.27 Å. At a charge of +2, it has 4 O at 1.84 to 2.21 Å, where Li had 6 O at 2.10 to 2.27 Å (of which 2 O are now 2.43 Å away), and lies 0.3 Å off the site.", "The defect's own relaxation in DD-RSH-CAM gained 0.30 eV at +4, 0.23 eV at +3 and 0.31 eV at +2."]}, "run_times": ["HSE06 single point, with a search for lower states, in our DFT code (80 atoms): 359 s on 8 vCPUs (AMD EPYC).", "HSE06 relaxation, with a search for lower states, in our DFT code, 4 runs (80 atoms): 281 to 1,244 s each on 8 vCPUs (AMD EPYC, Intel Xeon).", "HSE06 band edges of the host in our DFT code (10 atoms): 14 s on 16 vCPUs (AMD EPYC).", "HSE06 relaxation of the host's own cell in our DFT code (10 atoms): 31 s on 8 vCPUs (AMD EPYC).", "HSE06 band edges of the host in our DFT code (10 atoms): 104 s on 8 vCPUs (Intel Xeon).", "DD-RSH-CAM single point, with a search for lower states, in our DFT code (80 atoms): 384 s on 8 vCPUs (AMD EPYC).", "DD-RSH-CAM relaxation, with a search for lower states, in our DFT code, 4 runs (80 atoms): 386 to 4,648 s each on 8 vCPUs (AMD EPYC, Intel Xeon).", "DD-RSH-CAM band edges of the host in our DFT code (10 atoms): 30 s on 16 vCPUs (AMD EPYC).", "DD-RSH-CAM relaxation of the host's own cell in our DFT code (10 atoms): 57 s on 8 vCPUs (AMD EPYC).", "DD-RSH-CAM band edges of the host in our DFT code (10 atoms): 84 s on 8 vCPUs (Intel Xeon).", "HSE06 single point of a reference in our DFT code, 2 runs (1 to 2 atoms): 10 to 57 s each on 8 vCPUs (AMD EPYC).", "r²SCAN single point, with a search for lower states, in our DFT code, 3 runs (80 atoms): 29 to 147 s each on 8 vCPUs (AMD EPYC, Intel Xeon).", "r²SCAN single point of a reference in our DFT code, 2 runs (1 to 2 atoms): 3 to 6 s each on 8 vCPUs (AMD EPYC)."]}